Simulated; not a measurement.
{"formula": "Li2PuMo2O10", "space_group": "P-1", "property": "magnetic ground state among collinear orders", "method": {"name": "r²SCAN+U (U = 1 eV on Pu and 2.7 eV on Mo)", "program": "dft", "known_error": "Our tests don't give its error for the magnetic order of a compound of Np or Pu, and it can choose the wrong order, or give one to a crystal that really has none."}, "notes": ["The moments are spins alone, and a site's is that within a sphere whose radius is about 0.4 of its atom's shortest bond.", "A label such as O5 counts that element's sites, in the structure's order.", "The values with spin–orbit coupling rest on a further run, with no atom moved and the spins started along c. All the others leave it out. A small change in an actinide's spin doesn't show that the coupling matters little.", "The moments on plutonium are the spins alone, without the orbital moment, which opposes the spin and is usually as large or larger. The real moments on plutonium, and their order, may be quite different, or they may vanish.", "With spin–orbit coupling a gap in r²SCAN+U is usually too narrow, so it needn't be nearer the real one than the gap without."], "caution": "Some of these results are doubtful; see the notes after them.", "values": {"magnetic_order": "ferromagnetic", "kind_of_order_is_decided_in_this_method": false, "net_moment_μB_per_formula_unit": 2.0, "magnetisation_T": 0.1, "site_moments_μB": {"Pu": 1.65, "O5": -0.11}, "with_spin_orbit": {"sizes_of_spin_moments_μB": {"Pu": 1.53}, "net_spin_moment_μB_per_formula_unit": 1.87}, "without_it_on_the_same_k_points": {"sizes_of_spin_moments_μB": {"Pu": 1.65}, "net_spin_moment_μB_per_formula_unit": 2.0}, "list_of_orders": [{"order": "spins opposed in all of the Pu–Pu pairs at 5.35 Å, none at 5.73 Å and none at 8.33 Å", "energy_meV_per_magnetic_atom": -0.1}, {"order": "spins opposed in none of the Pu–Pu pairs at 5.35 Å, none at 5.73 Å and all at 8.33 Å", "energy_meV_per_magnetic_atom": 0.0}, {"order": "spins opposed in all of the Pu–Pu pairs at 5.35 Å, none at 5.73 Å and all at 8.33 Å", "energy_meV_per_magnetic_atom": 0.0}, {"order": "parallel spins", "energy_meV_per_magnetic_atom": 0}]}, "structure": {"cell": {"a": 5.354, "b": 5.729, "c": 8.326, "alpha": 107.53, "beta": 100.7, "gamma": 104.6}, "sites": [["Li", "2i", 0.4761, 0.2174, 0.4358], ["Pu", "1a", 0, 0, 0], ["Mo", "2i", 0.0812, 0.3449, 0.6957], ["O", "2i", 0.0122, 0.6192, 0.8217], ["O", "2i", 0.2133, 0.2055, 0.8432], ["O", "2i", 0.2215, 0.8806, 0.455], ["O", "2i", 0.3091, 0.4436, 0.5838], ["O", "2i", 0.3013, 0.0475, 0.1518]], "relaxed_in": "r²SCAN+U (U = 1 eV on Pu and 2.7 eV on Mo)", "starting_structure": "a guess, made by putting other elements into another crystal's structure, and relaxing or resizing it with learned potentials"}, "ground_state": {"method": "r²SCAN+U", "program": "dft", "energy_above_hull_meV_per_atom": 7}, "notes_on_the_results": {"notes": ["By their coarse meshes of k-points, the list's energies can be several meV off.", "The lowest orders that were compared lie within 1 meV per magnetic atom of each other, so in this method the crystal would order only below about 10 K, if at all, unless other pairs of spins couple more strongly.", "The magnetic order is undecided, since the lowest states are too close to rank with confidence. One of them has opposed spins and no net moment, and the values are for another.", "This is the lowest state found from nine collinear starts. The list's distances and energies, per Pu, are from rougher runs with fewer k-points, on the structure relaxed from parallel spins. With the full k-points, and relaxed only where that promised a gain, the best other state lies within 0.1 meV per Pu of it. In the rougher runs, an opposed order at +0.1 meV per Pu has a gap in r²SCAN+U that is 0.09 eV wider than parallel spins'. The list leaves out further states, from +0.1 up.", "The electrons with a U may settle in several states, and this is the lowest that a search found in this cell."]}}